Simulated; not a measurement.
{"formula": "ScZrN2", "space_group": "P4/mmm", "property": "vacancy", "of": {"defect": "Sc vacancy", "charge": 0}, "method": {"name": "r²SCAN supercell, relaxed in a fixed cell", "program": "dft", "known_error": "In 25 pure metals the vacancy's energy was 0.3 eV from the measured one on average and up to 1.1 eV off; no alloy or metallic compound was checked, and of magnetic compounds only two oxides, whose O vacancies were 0.3 and 0.9 eV too high."}, "notes": ["It is in a supercell of 68 atoms that repeats every 9.6 Å.", "In the compound the chemical potential of Sc is at most its element's, and wherever it is lower, the vacancy costs less by as much."], "values": {"formation_energy_with_its_atom_put_in_its_element_eV": 3.97, "the_same_with_no_atom_moved_eV": 5.21, "element_as": "hcp Sc (space group P6_3/mmc, ferromagnetic in r²SCAN, unlike the real metal; the moments lower that metal by about 40 meV per Sc atom)", "change_of_net_moment_muB": 0.0}, "structure": {"cell": {"a": 3.213, "c": 4.532}, "sites": [["Sc", "1a", 0, 0, 0], ["Zr", "1d", 0.5, 0.5, 0.5], ["N", "1b", 0, 0, 0.5], ["N", "1c", 0.5, 0.5, 0]], "relaxed_in": "r²SCAN", "starting_structure": "a calculated one, made by putting other elements into a structure from the Materials Project or the Crystallography Open Database and relaxing it with the learned potential PET-OMat"}, "ground_state": {"method": "r²SCAN", "program": "dft", "energy_above_hull_meV_per_atom": 0, "magnetic_order": "none"}, "notes_on_the_results": {"notes": ["Relaxing moves the nearest atoms: 6 N by 0.12 Å outwards on average.", "A learned potential (PET-OMat) gave DFT its first guess, and found no other low minimum by pushing the atoms around this vacancy."]}, "run_times": {"this_property": ["The learned potential PET-OMat, relaxations of a supercell with a vacancy (67 atoms, 1 defect position): 26 s on 16 vCPUs (Intel Xeon).", "r²SCAN relaxation in a fixed cell, 2 runs (3×3×3 k-mesh, 4 steps): 25 s (67 atoms) and 56 s (68 atoms) on 16 vCPUs (Intel Xeon).", "r²SCAN single point, 4 runs (67 atoms): from 16 s (3×3×3 k-mesh) to 4.6 min (210 k-points) on 16 vCPUs, summing to 6.7 min.", "r²SCAN single point, 2 runs (4 atoms): 6 s (459 k-points) and 1.8 min (3,570 k-points) on 4 vCPUs (Intel Xeon).", "Together these used 2.4 vCPU-hours.", "Its runs, timed or not, include those on the perfect crystal, but not any shared ones behind its element's energy."]}}